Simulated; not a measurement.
{"material": "amorphous SiO₂/largely crystalline HfO₂ with an oxide layer of 75% Ti and 25% Y", "family": "dipole layers between amorphous silica and largely crystalline hafnia", "design": {"dopant": "Ti", "codopant": "Y", "share": 25}, "added_cations_1e14_per_cm2": {"Ti": 5.44, "Y": 1.81}, "method": "Learned potentials made this structure. NEP89 quenched the two films, and PET-MAD relaxed them, and then, with every mass set to 25 u, melted the middle of the stack at 5000 K, held it at 3200 K for 4.5 ps, cooled it to 1400 K in 9 ps and then to 100 K, and relaxed it. r²SCAN at 500 eV (PAW, Γ point, dipole correction) then relaxed it for up to 12 steps, towards 0.12 eV/Å. Atoms tagged 0 stayed where the potentials put them, and those tagged 2 moved as one body. The undoped stacks' and crystalline oxides' values were calculated beforehand in the DFT code, with the same PAW files. A threshold shift is the vacuum step of a blank, which is the same stack with a layer of HfO₂, less this stack's.", "check_against_measurements": "This method missed its check: for six elements, differences between mean shifts were 0.32 V off, where 0.25 was allowed and predicting no change gives 0.44. That supports a large change's direction, and not its size. The other quantities are unchecked. Measured with Ti alone, in other stacks: about +0.25 V for 1 nm of its oxide (Maeng et al., Applied Physics Letters 96, 082905, 2010). Measured with Y alone, in other stacks: −0.14 V for 0.1 nm of its oxide, and −0.22 V for 0.7 nm (Zheng et al., IEEE Transactions on Electron Devices, 2022).", "limits": "There is no silicon channel, gate metal or fixed charge, and the layer was put at the interface by hand. The potentials have no explicit long-range electrostatics. PET-MAD's energies favour large dipoles more than r²SCAN's do, so it probably exaggerates differences between layers. The slab's free faces can set its gap. The melt's height is fixed by an assumed volume for each oxide, which the added thickness mostly repeats.", "note": "This is one small glass. Its step scatters from glass to glass by 0.6 to 1.2 V, depending on the layer, so only the mean of many is a prediction. A state's shares are as the DFT code divides it among the atoms, and another division would give other shares.", "zero_of_the_shifts": "The blank only adds HfO₂ to HfO₂, which should shift nothing, yet its vacuum step lies 0.26 ± 0.05 V from that of the stack with no layer, for an unknown cause. So the zero of these shifts is unsure by about that much, and those from the blank were mostly more negative than the measured ones. This layer's mean shift is negative from the blank and positive from the stack with no layer, so the calculation doesn't show which way it moves a threshold.", "threshold_shift_of_all_cells_V": {"mean": -0.105, "standard_error": 0.063, "cells": 127, "mean_from_the_stack_with_no_layer": 0.158}, "r2SCAN": {"vacuum_step_hafnia_less_silica_eV": -2.226, "slab_gap_eV": 3.302, "highest_filled_state_shares": {"O": 0.93, "Si": 0.01, "Hf": 0.05, "Ti": 0.01, "Y": 0.0}, "lowest_empty_state_shares": {"O": 0.18, "Si": 0.01, "Hf": 0.01, "Ti": 0.8, "Y": 0.0}, "threshold_shift_V": 1.199, "largest_force_left_eV_per_angstrom": 0.108, "dopants": {"Ti": {"effective_coordination_number": 3.98, "oxygen_bond_angstrom": 1.836, "share_of_its_oxygens_on_Si": 0.52, "share_of_its_oxygens_on_Hf": 0.29}, "Y": {"effective_coordination_number": 5.55, "oxygen_bond_angstrom": 2.281, "share_of_its_oxygens_on_Si": 0.31, "share_of_its_oxygens_on_Hf": 0.77}}, "Si_O_Si_bridges": 39, "oxygens_on_one_Si": 19, "O_O_bonds": 0}, "structure_from_the_learned_potentials": {"cell_angstrom": [10.5, 10.5, 29.0], "elements": "O Si O Si O O O O O O Si O Si O O O O Si O Si O O O Si O O Si O O O O Si Si Si O O Si O Si O O O O O O O Si Si Si O Si O Si Si O Si O O O O Si O Si Si O O O O O O Si O O Hf O O O O O O O Hf O O Hf O O Hf Hf Hf Hf O O O O O Hf O O O O O Hf O Hf Hf Hf O Hf O Hf Hf O O O Hf O Hf Hf O O O O Hf O O O O O O Hf O O Hf O O Hf O O Hf Hf O O O Ti O Y O Y O O O O Ti Ti O O O Ti O O O O O Ti O Ti", "tags": "10001100010110110101101110011001111100011100111000100111100001000000010011211212221112221112221121211221212112211211211221221222211222112112221111111111111111111111111", "positions_angstrom": [[1.441, 3.472, 10.08], [8.499, 0.38, 6.418], [6.005, 5.307, 8.011], [9.253, 5.872, 6.954], [2.141, 2.388, 14.907], [6.784, 3.519, 10.054], [2.183, 1.842, 8.199], [8.112, 10.235, 7.862], [0.698, 2.908, 6.279], [6.438, 9.304, 9.741], [9.8, 2.844, 7.126], [10.494, 7.055, 10.557], [1.001, 2.064, 9.335], [5.594, 0.103, 7.392], [3.389, 4.672, 11.918], [8.672, 1.976, 11.155], [1.512, 9.627, 7.868], [7.582, 9.061, 10.905], [10.091, 1.973, 8.462], [9.085, 6.659, 9.856], [4.512, 4.492, 9.779], [7.318, 10.379, 5.406], [6.832, 1.231, 9.369], [4.634, 5.382, 11.144], [6.083, 1.467, 11.799], [7.854, 5.862, 6.121], [1.434, 7.113, 6.104], [10.299, 0.796, 12.91], [2.712, 8.564, 9.833], [1.994, 0.681, 5.839], [9.397, 4.352, 7.492], [0.898, 3.905, 18.83], [9.766, 0.779, 11.387], [1.99, 3.877, 11.584], [7.209, 2.991, 15.812], [7.946, 7.562, 10.541], [5.011, 2.874, 6.204], [5.503, 6.865, 5.903], [4.252, 7.87, 5.911], [7.715, 3.925, 12.887], [8.65, 0.495, 15.721], [0.616, 0.96, 10.462], [9.069, 6.907, 8.217], [4.816, 9.271, 5.195], [8.953, 9.936, 10.909], [4.268, 6.931, 10.947], [7.783, 5.245, 11.914], [2.5, 8.381, 8.26], [2.096, 2.129, 6.595], [8.59, 2.023, 6.396], [3.321, 8.186, 11.285], [5.71, 4.23, 5.622], [5.738, 3.947, 8.887], [9.625, 9.834, 16.215], [8.031, 6.423, 17.859], [7.128, 2.062, 10.685], [8.915, 8.338, 15.962], [1.685, 7.072, 7.724], [0.053, 6.23, 5.986], [9.991, 10.393, 6.112], [1.025, 9.971, 6.338], [6.152, 5.52, 11.764], [6.66, 10.376, 8.574], [6.28, 5.552, 6.41], [3.852, 8.416, 7.378], [5.303, 1.534, 5.322], [3.381, 3.003, 6.17], [5.571, 2.79, 7.748], [1.128, 8.597, 5.509], [0.906, 4.93, 12.24], [5.718, 0.02, 5.769], [2.946, 6.941, 5.418], [1.077, 5.144, 20.161], [1.111, 5.517, 16.46], [6.312, 9.164, 21.985], [3.398, 8.92, 16.429], [1.049, 0.202, 19.982], [6.309, 3.917, 21.986], [0.802, 7.732, 19.36], [8.062, 3.591, 23.797], [8.061, 8.842, 23.798], [4.559, 5.031, 22.28], [6.511, 9.469, 16.754], [2.379, 3.176, 19.293], [9.686, 6.497, 19.694], [9.81, 9.165, 21.981], [1.068, 1.149, 23.745], [8.06, 10.28, 22.272], [2.604, 6.692, 19.71], [4.187, 4.128, 18.491], [1.589, 9.108, 17.875], [9.813, 1.19, 21.79], [4.562, 1.149, 23.744], [2.808, 3.918, 21.987], [6.149, 4.692, 18.348], [10.209, 5.133, 18.254], [4.562, 10.279, 22.272], [7.227, 5.823, 14.938], [1.059, 3.589, 23.805], [1.22, 3.681, 17.215], [8.24, 7.881, 19.824], [6.311, 6.441, 21.795], [2.81, 7.695, 23.376], [8.125, 5.152, 20.186], [2.81, 2.442, 23.372], [4.643, 9.506, 17.847], [9.811, 2.444, 23.373], [9.593, 9.864, 17.934], [6.726, 0.932, 16.018], [1.056, 8.842, 23.799], [1.06, 5.029, 22.279], [9.634, 0.965, 19.541], [1.204, 7.509, 16.714], [2.813, 1.195, 21.784], [7.927, 0.099, 20.179], [2.953, 1.285, 19.692], [4.556, 3.589, 23.8], [6.475, 6.272, 19.608], [7.794, 8.369, 17.877], [9.814, 3.914, 21.986], [8.054, 1.152, 23.742], [4.656, 0.007, 20.041], [1.067, 6.401, 23.748], [1.059, 10.281, 22.271], [5.572, 0.957, 17.738], [2.815, 6.445, 21.792], [2.809, 9.169, 21.99], [9.81, 6.441, 21.795], [8.062, 6.401, 23.75], [9.733, 5.368, 15.62], [6.305, 1.372, 19.605], [6.309, 1.191, 21.786], [4.562, 8.838, 23.798], [6.312, 7.693, 23.377], [10.331, 2.771, 19.303], [7.927, 2.108, 18.611], [9.811, 7.697, 23.374], [3.219, 8.403, 18.975], [2.778, 5.618, 18.069], [6.309, 2.444, 23.37], [8.062, 5.031, 22.277], [4.561, 6.398, 23.754], [5.875, 7.954, 18.644], [4.159, 3.45, 16.672], [8.913, 6.668, 14.746], [4.491, 5.61, 20.102], [8.202, 4.151, 17.595], [0.7, 9.934, 15.933], [2.044, 8.508, 14.692], [0.138, 7.378, 14.003], [2.483, 5.301, 15.067], [5.696, 0.466, 14.416], [2.434, 10.348, 13.688], [0.461, 6.668, 12.292], [1.515, 1.302, 13.565], [2.132, 7.686, 12.332], [6.891, 9.31, 12.353], [4.177, 9.393, 11.954], [5.526, 10.46, 12.674], [8.611, 5.214, 10.486], [2.148, 2.447, 12.293], [4.72, 2.612, 19.77], [2.84, 0.289, 18.014], [8.767, 6.289, 12.806], [3.374, 3.69, 15.086], [4.974, 3.825, 14.127], [6.708, 4.137, 14.416]]}, "structure_after_r2SCAN": {"cell_angstrom": [10.5, 10.5, 29.0], "elements": "O Si O Si O O O O O O Si O Si O O O O Si O Si O O O Si O O Si O O O O Si Si Si O O Si O Si O O O O O O O Si Si Si O Si O Si Si O Si O O O O Si O Si Si O O O O O O Si O O Hf O O O O O O O Hf O O Hf O O Hf Hf Hf Hf O O O O O Hf O O O O O Hf O Hf Hf Hf O Hf O Hf Hf O O O Hf O Hf Hf O O O O Hf O O O O O O Hf O O Hf O O Hf O O Hf Hf O O O Ti O Y O Y O O O O Ti Ti O O O Ti O O O O O Ti O Ti", "tags": "10001100010110110101101110011001111100011100111000100111100001000000010011211212221112221112221121211221212112211211211221221222211222112112221111111111111111111111111", "positions_angstrom": [[1.495, 3.276, 10.202], [8.499, 0.38, 6.418], [6.005, 5.307, 8.011], [9.253, 5.872, 6.954], [1.888, 1.671, 14.923], [6.719, 3.468, 10.087], [2.183, 1.842, 8.199], [8.112, 10.235, 7.862], [0.698, 2.908, 6.279], [6.443, 9.212, 9.662], [9.8, 2.844, 7.126], [10.449, 6.889, 10.512], [0.999, 1.975, 9.336], [5.594, 0.103, 7.392], [3.326, 4.68, 11.878], [8.658, 1.873, 10.952], [1.512, 9.627, 7.868], [7.54, 8.938, 10.846], [10.091, 1.973, 8.462], [9.028, 6.556, 9.82], [4.445, 4.432, 9.713], [7.318, 10.379, 5.406], [6.661, 1.182, 9.443], [4.558, 5.332, 11.062], [6.095, 1.348, 11.892], [7.854, 5.862, 6.121], [1.434, 7.113, 6.104], [10.066, 0.731, 12.831], [2.64, 8.544, 9.843], [1.994, 0.681, 5.839], [9.397, 4.352, 7.492], [0.414, 3.198, 18.522], [9.678, 0.663, 11.268], [2.003, 3.759, 11.677], [7.004, 2.5, 15.623], [7.895, 7.427, 10.546], [5.011, 2.874, 6.204], [5.503, 6.865, 5.903], [4.252, 7.87, 5.911], [7.541, 3.565, 12.571], [8.329, -0.068, 15.626], [0.613, 0.842, 10.456], [9.069, 6.907, 8.217], [4.816, 9.271, 5.195], [8.916, 9.802, 10.804], [4.244, 6.882, 10.832], [7.643, 4.962, 11.703], [2.5, 8.381, 8.26], [2.096, 2.129, 6.595], [8.59, 2.023, 6.396], [3.258, 8.076, 11.258], [5.71, 4.23, 5.622], [5.738, 3.947, 8.887], [9.244, 9.227, 16.091], [7.632, 5.714, 17.69], [7.063, 2.008, 10.745], [8.551, 7.738, 15.83], [1.685, 7.072, 7.724], [0.053, 6.23, 5.986], [9.991, 10.393, 6.112], [1.025, 9.971, 6.338], [6.057, 5.412, 11.694], [6.66, 10.376, 8.574], [6.28, 5.552, 6.41], [3.852, 8.416, 7.378], [5.303, 1.534, 5.322], [3.381, 3.003, 6.17], [5.571, 2.79, 7.748], [1.128, 8.597, 5.509], [0.807, 4.697, 12.267], [5.718, 0.02, 5.769], [2.946, 6.941, 5.418], [0.616, 4.372, 19.906], [0.852, 4.873, 16.206], [5.834, 8.412, 21.737], [3.466, 8.239, 15.917], [0.564, -0.509, 19.732], [5.832, 3.166, 21.738], [0.343, 7.018, 19.302], [7.585, 2.84, 23.549], [7.584, 8.091, 23.55], [4.082, 4.28, 22.032], [6.257, 9.005, 16.765], [1.854, 2.381, 18.985], [9.215, 5.771, 19.463], [9.333, 8.414, 21.734], [0.591, 0.397, 23.497], [7.583, 9.529, 22.024], [2.172, 5.942, 19.46], [3.759, 3.365, 18.215], [0.993, 8.419, 17.865], [9.336, 0.439, 21.543], [4.085, 0.397, 23.496], [2.33, 3.167, 21.739], [5.714, 3.947, 18.147], [9.81, 4.51, 17.979], [4.085, 9.528, 22.025], [7.01, 5.306, 14.729], [0.581, 2.838, 23.557], [0.735, 3.017, 16.917], [7.769, 7.163, 19.66], [5.833, 5.69, 21.547], [2.333, 6.944, 23.129], [7.676, 4.389, 19.937], [2.333, 1.691, 23.124], [4.231, 8.777, 17.546], [9.334, 1.693, 23.125], [9.192, 9.158, 17.825], [6.447, 0.498, 16.086], [0.579, 8.091, 23.551], [0.583, 4.278, 22.032], [9.154, 0.267, 19.305], [0.968, 6.878, 16.604], [2.336, 0.444, 21.537], [7.46, -0.583, 19.934], [2.503, 0.541, 19.438], [4.079, 2.838, 23.553], [6.009, 5.545, 19.358], [7.378, 7.68, 17.716], [9.336, 3.163, 21.738], [7.576, 0.401, 23.494], [4.186, -0.725, 19.847], [0.589, 5.65, 23.501], [0.582, 9.53, 22.024], [4.94, 0.327, 17.549], [2.338, 5.694, 21.544], [2.332, 8.418, 21.742], [9.333, 5.689, 21.547], [7.585, 5.649, 23.502], [9.578, 4.861, 15.236], [5.766, 0.618, 19.372], [5.832, 0.44, 21.538], [4.085, 8.087, 23.55], [5.834, 6.941, 23.129], [9.717, 2.124, 18.932], [7.349, 1.259, 18.175], [9.334, 6.946, 23.126], [2.769, 7.62, 18.654], [2.365, 4.844, 17.842], [5.831, 1.692, 23.122], [7.585, 4.279, 22.029], [4.084, 5.647, 23.506], [5.445, 7.189, 18.342], [3.861, 2.771, 16.389], [8.674, 6.174, 14.522], [4.027, 4.88, 19.862], [7.829, 3.439, 17.49], [0.338, 9.306, 15.93], [1.816, 8.188, 14.564], [-0.061, 7.096, 13.858], [2.24, 4.58, 14.849], [5.469, 0.141, 14.406], [2.031, 9.945, 13.383], [0.428, 6.453, 12.216], [1.335, 1.008, 13.361], [2.097, 7.433, 12.267], [6.879, 9.156, 12.311], [4.11, 9.271, 11.948], [5.497, 10.278, 12.646], [8.522, 5.078, 10.302], [2.319, 2.453, 12.582], [4.22, 1.898, 19.591], [2.368, -0.549, 17.805], [8.606, 5.932, 12.658], [3.137, 3.018, 14.734], [4.832, 3.349, 13.926], [6.555, 3.626, 14.176]]}, "run_times": ["melt and quench of 2 cells with the learned potential PET-MAD, 64 runs (167 atoms): 3,027 to 7,310 s each on 4 vCPUs (AMD EPYC, Intel Xeon).", "r²SCAN relaxation, 128 runs (167 atoms): 113 to 884 s each on 16 vCPUs (AMD EPYC, Intel Xeon).", "HSE06 single point, 4 runs (167 atoms): 478 to 940 s each on 16 vCPUs (AMD EPYC, Intel Xeon)."]}